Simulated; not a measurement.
{"formula": "Bi2MgO4", "space_group": "C2/m", "property": "point defect", "of": {"defect": "Mg vacancy"}, "method": {"name": "r²SCAN supercell at one k-point, searched from several starting structures in PBEsol, corrected for its size, and set against HSE06's band edges", "program": "VASP 6.6.1, with our DFT code for the band edges and the permittivity, and pydefect 0.10.1 for the correction"}, "notes": ["Charges from +4 to −2 were calculated, in a supercell of 56 atoms whose images lie 9.5 Å apart. There, at one mean-value k-point, away from Γ, VASP relaxed 37 defect structures with PBEsol, and then, with r²SCAN, the best at each charge that the defect held. A relaxation stops, often at its first step in the second functional, once it is predicted to gain under 4 meV more in the first or 8 meV in the second, and that gain is counted. One that runs out of steps may have up to 50 meV left. The size correction (after Kumagai and Oba) uses a static permittivity of 8 to 42 by axis.", "At a charge of 0 or above, the vacancy's holes can bond the anions around it in many ways. So further starting structures brought those anions together, or moved one towards the empty site. The most promising new structures, if any, were also relaxed in r²SCAN, and count where it finds them clearly lower. A still lower one isn't ruled out.", "Its structure at a charge of 0 isn't described here, and may differ by bonds that are broken or made. Only the nearest neighbours are listed, so longer bonds may be left out. In such a compound of Bi, HSE06's gap may be too wide as well as too narrow, and the levels' depths err with it. The edges' error also passes into the formation energies of charged states, and of those with a shallow or localised carrier."], "caution": "Some of these results are doubtful; see the notes after them.", "structure": {"cell": {"a": 10.306, "b": 3.365, "c": 6.701, "beta": 115.17}, "sites": [["Bi", "4i", 0.2051, 0, 0.2265], ["Mg", "2c", 0, 0, 0.5], ["O", "4i", 0.1679, 0, 0.8056], ["O", "4i", 0.3779, 0, 0.5502]], "relaxed_in": "r²SCAN", "starting_structure": "a calculated one from the Materials Project"}, "values": {"host_band_gap_eV": 3.23, "stable_charges": null, "transition_levels": [{"charges": "+3/+2", "above_valence_band_eV": null, "below_conduction_band_eV": null}, {"charges": "+2/+1", "above_valence_band_eV": null, "below_conduction_band_eV": null}, {"charges": "+1/0", "above_valence_band_eV": null, "below_conduction_band_eV": null}, {"charges": "0/-2", "above_valence_band_eV": null, "below_conduction_band_eV": null}], "formation_energy_with_fermi_level_at_valence_band_top_eV": {"+4": 1.7, "+3": 1.37, "+2": null, "+1": 2.24, "0": null, "-2": 4.35}, "formation_energy_with_fermi_level_in_mid_gap_eV": 1.12, "growth_for_these_energies": {"favours_the_defect": "most", "chemical_potentials_from_elements_at_0_K_eV": {"Mg": -4.85}, "in_equilibrium_with": ["the phases into which the crystal would decompose, in its place", "O₂ gas at 1000 K and 1 bar", "solid MgO from the Materials Project"]}, "opposite_growth": {"chemical_potentials_from_elements_at_0_K_eV": {"Mg": -3.81}, "in_equilibrium_with": ["the phases into which the crystal would decompose, in its place", "elemental Bi", "solid Bi₂O₃ from the Materials Project", "solid MgO from the Materials Project"], "adds_to_formation_energy_eV": 1.04}, "unpaired_electrons": {"+3": 1, "+1": 1, "0": 0, "-2": 0}}, "ground_state": {"method": "r²SCAN", "program": "our DFT code", "energy_above_hull_meV_per_atom": 49, "magnetic_order": "none"}, "notes_on_the_results": {"notes": ["Aligned by the mean electrostatic potential, HSE06's valence-band top lies 0.50 eV below r²SCAN's, and its conduction-band bottom 0.21 eV above r²SCAN's, whose gap is 2.53 eV with the supercell's settings. These values leave out spin–orbit coupling, which narrows the ground state's gap by 0.08 eV. Unless it is said below, a deep level stays put while those edges move, so its depth changes by that edge's shift.", "The level (+2/+1) isn't given: a further electron may well be held like the one before it, but this method can't show how deeply. Whatever that state's energy, the charges +3 and +1 cross 0.43 eV above the valence-band top and 2.79 eV below the conduction-band bottom. The charge of +1 may not be stable at all, since the state at a charge of +2 may lie lower.", "At a charge of −2, its 6 nearest O (at first 2.04 to 2.21 Å away) move about 0.2 Å outwards. At a charge of +1, with one unpaired electron and 90% of the atoms' spin on two O, one O atom nearby moves 1.4 Å, and then has 1 O at 1.33 Å, while one other O atom moves 0.7 Å. At a charge of +3, with one unpaired electron and 81% of the atoms' spin on three O, one O atom nearby moves 1.9 Å, into the empty site, and then has 2 O at 1.37 Å.", "At a charge of +4 it or the atoms near it can rearrange, but the best such structure that was found misses being stable by 0.33 eV where it comes nearest: one O atom nearby moves 1.2 Å towards the site, and then has 2 O at 1.44 Å, while 2 other O atoms move 0.8 to 1.1 Å, and 4 atoms have between them formed 3 O–O bonds of 1.44 Å.", "These energies put the crystal 49 meV per atom above its competing phases of other formulas, so it is taken as level with them, which narrows the chemical potentials' range or fixes them.", "The following capture's numbers are only for information, and aren't settled, since one of its two states is never stable. At a charge of −1 the defect can capture an electron from the conduction-band bottom, which frees 2.58 eV. The atoms then move, by 3.1 amu^½ Å in mass-weighted distance, and give 0.86 eV to phonons, so the emission peaks at 1.72 eV. Of that relaxation, 0.39 eV is the correction for the cell's size, mostly for the ions' polarisation beyond it. The motion and its forces are only those within the cell. By the forces that set off that motion, the phonons' mean energy is 55 meV, and so the Huang–Rhys factor is 16. That makes the band 0.51 eV wide at half its height in the cold, and 0.58 eV at 300 K. The two states' parabolas cross 0.87 eV up, which is the classical barrier to capture without light. Any error in HSE06's gap passes into these energies. This capture is at the level (−1/−2), 0.64 eV above the valence-band top and 2.58 eV below the conduction-band bottom. That isn't among the levels above, since the state at a charge of −1 misses being stable by 0.06 eV where it comes nearest. In that state the hole traps itself. 26% of its orbital is on one Bi, with 57% in all on five O nearby. The Bi's 5 bonds to O, of 2.15 to 2.57 Å, shorten by between 0.04 and 0.14 Å.", "These further numbers aren't settled. A state at a charge of +2 isn't counted, since this method can't put a further, loosely held hole on the same footing as the trapped first one. If it is counted, then by r²SCAN's own states, at +4, +3, +2, +1, 0 and −2, without the trapped one, (+3/+2) lies 0.25 eV above the valence-band top, and (+2/+1) lies 0.61 eV above the valence-band top.", "The closed shell at a charge of 0 came out unstable beside a stable open one, from whose structure it wasn't started. So a lower form or spin of it may have been missed, and its energy and levels aren't settled. There is only a bound on the energy at a charge of +2, so the levels on either side aren't settled. With the Fermi level at the valence-band top, Bi on Mg's site and a distant vacancy of Bi together cost 2.4 eV less, so there this vacancy may turn into such a pair.", "These numbers aren't settled, and are only for information. The charges that came out stable are +3, +1 and −2. With the Fermi level at the valence-band top, the formation energy came out at 4.48 eV or less at a charge of +2 and 3.49 eV at 0. A bound isn't a run's energy, but that of the next charge with a weakly bound carrier added. Counted from the valence-band top, the runs put the level (+3/+1) at 0.43 eV and the level (+1/−2) at 0.70 eV.", "With the Fermi level at the valence-band top, the formation energy is 3.70 eV at a charge of −1. By these runs that charge is never stable.", "O₂ is taken as no richer than at 1000 K and 1 bar, and all else is at 0 K. With the Fermi level less than 1.06 eV below the conduction-band bottom its energy is below zero, so it would form until it had pushed the Fermi level back.", "The remaining notes are on the crystal's structure and ground state.", "The crystal's relaxation began in space group C2/m with 14 atoms in the primitive cell, and ended within 0.03 Å of a smaller cell in that group.", "Another structure of this formula, one built by analogy with a form of MgSb₂O₄, in space group P4_2/mbc, lies 39 meV per atom below the crystal.", "Without spin–orbit coupling, a wide gap in r²SCAN of an oxide of Bi is typically within about 10% of the measured edge of absorption."], "on_the_method": {"known_error": "This sort of defect wasn't checked systematically, but donors' levels deeper than 0.1 eV were 0.4 eV from measured ones on average, and anion vacancies' 0.6 eV; formation energies were 0.5 eV off for Schottky and Frenkel pairs, nearly all in halides, and a like calculation of neutral oxygen vacancies was 0.8 eV off."}}, "run_times": {"this_property": ["Our DFT code, r²SCAN single point, 2 runs (7 atoms): 7 s (108 k-points) and 19 s (450 k-points) on 4 vCPUs.", "Our DFT code, HSE06 single point with band energies (7 atoms, 108 k-points, bands at 3 k-points): 45 s on 16 vCPUs (Intel Xeon).", "Our DFT code, r²SCAN single point with band energies (7 atoms, 225 k-points, bands at 4 k-points): 9 s on 4 vCPUs (Intel Xeon Platinum 8488C).", "Our DFT code, r²SCAN DFPT Γ-point phonons, permittivity and Born charges with their ground state (7 atoms, 108 k-points, further k-points of its own for the field's response): 13 s on 16 vCPUs (AMD EPYC).", "pydefect, finite-size charge corrections, 43 runs: 2 to 6 s each on 4 vCPUs, summing to 1.9 min.", "Its runs, timed or not, include those on the perfect crystal, and any on an element, but not those behind its hull of competing phases."]}}